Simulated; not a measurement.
{"formula": "Ta3V3Ir2", "space_group": "Pmm2", "property": "optical response and colour of a metal", "method": {"name": "r²SCAN", "program": "dft", "known_error": "In our tests on 21 metals, its reflectance near 633 nm missed the measured one by 4 percentage points in the median, but by 19 to 28 in copper, TiN and AuAl₂, and in an earlier test by 38 in VN."}, "notes": ["The spectrum is that of independent particles, without local fields or spin–orbit coupling. The free electrons' damping isn't calculated, but taken as 0.1 eV. The transitions between bands are smeared by 0.1 eV, and their lifetimes, which would smooth peaks and dips, are left out.", "A reflectance is a flat surface's at normal incidence, and the colour is that of its mirror reflection in daylight. They and ε are means over polarisations. The film is free-standing and has that mean ε, and the sunlight is AM1.5G. The sphere is far smaller than the wavelength, and a value for a range is a mean over photon energy.", "The lowest plasmon is taken as the first energy at which ε₁ rises through zero with an ε₂ under 2, or under 5 if that zero is sharp. The strongest peak of energy loss can lie far higher. Over 8 eV ε₁ often grazes zero, so the plasmon can be many eV wide, and another zero could have counted. Its energy hasn't been tested against measurement."], "structure": {"cell": {"a": 4.919, "b": 5.045, "c": 4.947}, "sites": [["Ta", "1a", 0, 0, 0], ["Ta", "2h", 0.5, 0.2506, 0.2599], ["V", "1a", 0, 0, 0.5022], ["V", "2f", 0.2493, 0.5, 0.7541], ["Ir", "1b", 0, 0.5, 0.258], ["Ir", "1c", 0.5, 0, 0.7545]], "relaxed_in": "r²SCAN", "starting_structure": "a calculated one from the Open Quantum Materials Database"}, "values": {"unscreened_plasma_energy_of_free_electrons_eV": 3.69, "polarisation_of_plasmon_and_onset": "none, as they are those of the mean ε", "lowest_plasmon_eV": 23.6, "interband_onset_eV": null, "reflectance_percent": {"450 nm": 63, "550 nm": 66, "633 nm": 66, "650 nm": 66}, "permittivity_at_633_nm": {"ε1": -2.6, "ε2": 42}, "interband_ε2": {"0.5 eV": 88, "0.75 eV": 75, "1 eV": 56, "1.25 eV": 42, "1.5 eV": 41, "2 eV": 40, "3 eV": 17, "5 eV": 12}, "plasmonic_quality_−ε1/ε2_at_633_nm": 0.06, "colour_CIELAB": {"L*": 85, "a*": -2, "b*": 3, "C*": 3}, "sunlight_absorbed_by_an_opaque_piece_percent": 35, "daylight_through_a_10_nm_film_percent": 11, "width_of_hyperbolic_range_eV": 0.0, "absorption_of_a_small_sphere_in_water_um2_per_um3": {"400 to 700 nm": 10, "700 to 1350 nm": 3.0}, "mean_interband_ε2_from_800_to_2500_nm": 58}, "ground_state": {"method": "r²SCAN", "program": "dft", "energy_above_hull_meV_per_atom": 68, "magnetic_order": "none"}, "notes_on_the_results": {"notes": ["The mean ε₁ first rises through zero at 0.39 eV, but with an ε₂ of 118 that is too damped to count as a plasmon. The lowest zero that is sharp, or has little loss, is the plasmon at 23.60 eV.", "The mean ε₂ of the transitions between bands is already over 1 at 0.3 eV, the lowest energy that is looked at, so no onset is given. A clear window, in which it stays under 1 just above the plasmon, is looked for only where the plasmon lies under 5 eV.", "At 633 nm, by axis, ε is −6.2 + 41i along a, 1.9 + 43i along b and −3.4 + 42i along c. Depending on the polarisation, it reflects 67% along a, 65% along b and 66% along c, a contrast of 3 points by the unrounded values.", "The absorption of a small sphere of it in water has no strong, clear peak between 0.5 and 5 eV, but rises to 46 μm² per μm³ by 5 eV. The sphere's plasmon needs ε₁ near −3.5 and a small ε₂.", "From 0.56 eV to 1.00 eV, ε₁ is negative for one polarisation and positive for another, and that is the widest of several such stretches. But to count as hyperbolic it has to be larger in size than ε₂ in both, and no such range is 0.05 eV wide. Within that stretch it comes nearest at 0.90 eV, where ε is 8.3 + 72i along a, −7.7 + 68i along b and 0.24 + 68i along c."]}, "run_times": {"this_property": ["r²SCAN single point with independent-particle optics (8 atoms, 490 k-points, 245-point k-mesh for the optics, 136 bands, k·p interpolation between the k-points): 2.4 min on 4 vCPUs (Intel Xeon)."]}}